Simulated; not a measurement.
{"formula": "Na3Pd5F12", "space_group": "C2/m", "property": "Bader charges", "method": {"name": "r²SCAN, with Bader's analysis of the density", "program": "our DFT code", "known_error": "In our tests on over 100 crystals, our DFT code's and VASP's mean charges of an element differed by 0.01 e in the median, and by about 0.3 e at most, in perchlorates, where our DFT code's match a calculation with all the electrons."}, "notes": ["Sites are numbered by element in the order of the structure's list, and are given only where an element's atoms differ by 0.05 e or more.", "A Bader charge is not an oxidation state: in a salt it's usually smaller, and in an alloy it also counts how the atoms share the space.", "Our own script averages the atoms' charges, and gives any maximum of the density on a bond between two like atoms of a non-metal or metalloid to those atoms.", "Electrons between the atoms, as in an electride, count as an atom's unless the density has a maximum there.", "The remaining notes are on the crystal's structure and ground state.", "Without a U, r²SCAN can turn an insulating oxide or halide with moments into a metal.", "r²SCAN can give a metal moments that are too large, or that the real one lacks, and can choose the wrong order."], "caution": "The crystal's structure or ground state is in some doubt; see the notes after the results.", "structure": {"cell": {"a": 12.934, "b": 6.958, "c": 6.72, "beta": 109.87}, "sites": [["Na", "2a", 0, 0, 0], ["Na", "4h", 0, 0.2592, 0.5], ["Pd", "2b", 0, 0.5, 0], ["Pd", "4e", 0.25, 0.25, 0], ["Pd", "4i", 0.23, 0, 0.4648], ["F", "4i", 0.0686, 0, 0.3806], ["F", "4i", 0.2043, 0, 0.1529], ["F", "4i", 0.243, 0, 0.7676], ["F", "4i", 0.3901, 0, 0.5298], ["F", "8j", 0.0714, 0.293, 0.8846]], "relaxed_in": "r²SCAN", "starting_structure": "a calculated one from the Materials Project"}, "values": {"mean_charges_e": {"Na": 0.91, "Pd": 1.1, "F": -0.68}, "charges_of_unlike_sites_e": {"Pd1": 1.15, "Pd2": 1.1, "Pd3": 1.06, "F1": -0.72, "F2": -0.67, "F3": -0.66, "F4": -0.71, "F5": -0.68}, "mean_basin_volumes_Å3": {"Na": 8.5, "Pd": 17.8, "F": 14.2}}, "ground_state": {"method": "r²SCAN", "program": "our DFT code", "energy_above_hull_meV_per_atom": 56, "magnetic_order": "ferromagnetic", "kind_of_order_is_decided_in_this_method": false}, "notes_on_the_results": {"notes": ["The remaining notes are on the crystal's structure and ground state.", "The magnetic order is undecided, since the lowest states are too close to rank with confidence."]}, "run_times": {"this_property": ["Our DFT code, r²SCAN single point with Bader charges (20 atoms, 336 k-points, spin-polarised): 74 s on 16 vCPUs (Intel Xeon)."]}}